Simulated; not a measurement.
{"formula": "Rb3CaMg2Br9", "space_group": "P-3m1", "property": "spin–orbit splittings at the band edges", "method": {"name": "r²SCAN with spin–orbit coupling", "program": "dft", "known_error": "In our tests on 11 semiconductors with no atom heavier than tellurium, r²SCAN's split-off energies were typically 5% under the measured ones (in Carrier and Wei, arXiv:cond-mat/0403409), while its gaps are usually too narrow, and its spin splittings have had only one test against measurement (Sakano et al., arXiv:1205.3005)."}, "notes": ["The bands, and so the gap, were made self-consistent with spin–orbit coupling, with no atom moved.", "The crystal has an inversion, which with time reversal keeps every level twofold, so no band's spins are split.", "The remaining notes are on the crystal's structure and ground state.", "The gap of a halide in r²SCAN+rVV10 is typically 25 to 35% too narrow, by our tests."], "values": {"r²SCAN_gap_without_the_coupling_eV": 4.45, "r²SCAN_gap_with_the_coupling_eV": 4.35, "valence_top_at": "A", "conduction_bottom_at": "Γ", "valence_split_off_energy_eV": 0.28, "valence_spin_splitting_meV": 0, "valence_spin_splitting_coefficient_α_eV_Å": 0, "conduction_spin_splitting_meV": 0, "conduction_spin_splitting_coefficient_α_eV_Å": 0}, "structure": {"cell": {"a": 7.629, "c": 9.369}, "sites": [["Rb", "1a", 0, 0, 0], ["Rb", "2d", "1/3", "2/3", 0.3289], ["Ca", "1b", 0, 0, 0.5], ["Mg", "2d", "1/3", "2/3", 0.8401], ["Br", "3e", 0.5, 0, 0], ["Br", "6i", 0.172, 0.828, 0.6756]], "relaxed_in": "r²SCAN+rVV10", "starting_structure": "a calculated one from the Alexandria database"}, "ground_state": {"method": "r²SCAN+rVV10", "program": "dft", "energy_above_hull_meV_per_atom": 26, "magnetic_order": "none"}, "notes_on_the_results": {"notes": ["Without the coupling, the valence edge at A has three levels within 1.0 meV. With it, the second pair of levels there lies under 1 meV lower than the first, and the third 281 meV lower. That fits one threefold level which the crystal field has split, with a split-off energy of 280 meV, though the levels' orbitals weren't examined.", "Without the coupling, the conduction edge isn't a threefold level that lies clear of the other bands, so it gets no split-off energy."]}, "run_times": {"this_property": ["r²SCAN single point, 2 runs (15 atoms): 7 s (18 k-points) and 21 s (100 k-points) on 4 vCPUs (Intel Xeon).", "r²SCAN single point with band energies, 2 runs (15 atoms, 18 k-points): 13 s (bands at 6 k-points) and 21 s (bands at 24 k-points) on 4 vCPUs (Intel Xeon).", "r²SCAN+SOC single point with band energies (15 atoms, 18 k-points, with a search for the band edges over many further k-points): 11 s on 16 vCPUs (Intel Xeon).", "Together these used 7.1 vCPU-minutes."]}}